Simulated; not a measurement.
{"formula": "Ba6In2OF", "space_group": "Fm-3m", "property": "Bader charges", "method": {"name": "r²SCAN+rVV10, with Bader's analysis of the density", "program": "our DFT code", "known_error": "In our tests on over 100 crystals, our DFT code's and VASP's mean charges of an element differed by 0.01 e in the median, and by about 0.3 e at most, in perchlorates, where our DFT code's match a calculation with all the electrons."}, "notes": ["A Bader charge is not an oxidation state: in a salt it's usually smaller, and in an alloy it also counts how the atoms share the space.", "Our own script averages the atoms' charges, and gives any maximum of the density on a bond between two like atoms of a non-metal or metalloid to those atoms.", "Electrons between the atoms, as in an electride, count as an atom's unless the density has a maximum there."], "structure": {"cell": {"a": 10.995}, "sites": [["Ba", "24e", 0.2439, 0, 0], ["In", "8c", 0.25, 0.25, 0.25], ["O", "4a", 0, 0, 0], ["F", "4b", 0.5, 0.5, 0.5]], "relaxed_in": "r²SCAN+rVV10", "starting_structure": "a calculated one from the Alexandria database"}, "values": {"mean_charges_e": {"Ba": 1.08, "In": -2.04, "O": -1.48, "F": -0.9}, "mean_basin_volumes_Å3": {"Ba": 31.1, "In": 58.0, "O": 15.4, "F": 14.6}}, "ground_state": {"method": "r²SCAN+rVV10", "program": "our DFT code", "energy_above_hull_meV_per_atom": 10, "magnetic_order": "none"}, "run_times": {"this_property": ["Our DFT code, r²SCAN+rVV10 single point with Bader charges (10 atoms, 7×7×7 k-mesh): 26 s on 4 vCPUs (AMD EPYC)."]}}